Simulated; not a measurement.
{"formula": "Pd7SnBi2P2", "space_group": "I4/mmm", "property": "plasma frequency and Fermi velocity", "method": {"name": "r²SCAN", "program": "The DFT code and BoltzTraP2 26.3.1", "known_error": "In our tests on 28 metals, its plasma frequencies missed the measured ones by 13% in the median and were mostly too high, most of all in the magnets Fe and FeSn, at 1.7 and 2.6 times the measured."}, "notes": ["BoltzTraP2 interpolated the bands from 572 irreducible k-points. The sums over the Fermi surface are at 300 K, without spin–orbit coupling. The plasma frequency is Drude's, unscreened. All electrons are taken to have one mean free path λ, which isn't calculated. Correlations that make electrons heavier are left out."], "values": {"plasma_frequency_eV": 4.35, "rms_fermi_velocity_1e5_m_per_s": 6.55, "resistivity_times_mean_free_path_1e-16_ohm_m2": 18.4, "lowest_plasma_frequency_eV": 1.93, "highest_plasma_frequency_eV": 5.15, "resistivity_times_mean_free_path_along_best_axis_1e-16_ohm_m2": 13.5, "resistivity_times_mean_free_path_along_worst_axis_1e-16_ohm_m2": 70.7}, "structure": {"cell": {"a": 3.942, "c": 29.552}, "sites": [["Pd", "2a", 0, 0, 0], ["Pd", "4e", 0, 0, 0.1925], ["Pd", "8g", 0, 0.5, 0.0714], ["Sn", "2b", 0, 0, 0.5], ["Bi", "4e", 0, 0, 0.2886], ["P", "4e", 0, 0, 0.1146]], "relaxed_in": "r²SCAN", "starting_structure": "a calculated one from the Alexandria database"}, "ground_state": {"method": "r²SCAN", "program": "dft", "energy_above_hull_meV_per_atom": 49, "magnetic_order": "none"}, "notes_on_the_results": {"notes": ["The plasma frequency is 5.15 eV in the ab plane and 1.93 along c, with a root mean square of 4.35. On their own k-mesh, these sums have 0.32 states per eV and atom at the Fermi level.", "The resistivity times λ is 13.5 × 10⁻¹⁶ Ω m² in the ab plane and 70.7 along c, with a harmonic mean of 18.4."]}, "run_times": {"this_property": ["r²SCAN single point with band energies (12 atoms, 200 k-points, bands at 45 k-points): 44 s on 4 vCPUs (Intel Xeon).", "r²SCAN single point with band energies, 6 runs (12 atoms, 200 k-points): from 18 s (bands at 119 k-points) to 36 s (bands at 572 k-points) on 16 vCPUs, summing to 2.9 min.", "BoltzTraP2, band interpolation and Boltzmann transport, 4 runs (12 atoms, 11 bands): from 5 s (45 irreducible k-points) to 14 s (572 irreducible k-points) on 4 vCPUs (Intel Xeon), summing to 32 s.", "Together these used 51 vCPU-minutes."]}}